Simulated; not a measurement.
{"formula": "BaZnCr2O8", "space_group": "R-3", "property": "dielectric response", "method": {"name": "r²SCAN perturbation theory, at 0 K", "program": "dft", "known_error": "In our tests against measurements, in r²SCAN, electronic permittivities under 5, in transition metals' compounds, were typically 10% off (4 crystals), and static ones under 20 were 4% off (85, mostly measured at room temperature)."}, "notes": ["The indices and the reflectance, at normal incidence, hold well below the gap and above the vibrations, and the polarisability is by Clausius and Mossotti's relation. A single permittivity is a mean over directions, and the single index and the reflectance follow from the mean electronic permittivity. The principal indices are listed lowest first, and the birefringence is their spread.", "Tensors have x along a and y in the plane of a and b, and a Born tensor is that of the atom at its site's listed position, with a row for each direction of the field. An element's sites are numbered in the structure's order.", "The listed frequencies are harmonic, at Γ and transverse, with each degenerate set given once. Stability away from Γ wasn't calculated.", "The remaining notes are on the crystal's structure and ground state.", "In a chromate or an alkali metal's vanadate, the gap in r²SCAN can be too wide, as four were by 15 to 23% in our tests."], "values": {"static_permittivity": 10.1, "electronic_permittivity": 3.96, "ionic_permittivity": 6.18, "refractive_index": 1.99, "principal_refractive_indices": [1.939, 2.013, 2.013], "birefringence": 0.075, "reflectance_below_the_gap": 0.109, "electronic_polarisability_Å3_per_formula_unit": 18.9, "static_permittivity_tensor": [[10.7, 0, 0], [0, 10.7, 0], [0, 0, 9.08]], "electronic_permittivity_tensor": [[4.05, 0, 0], [0, 4.05, 0], [0, 0, 3.76]], "born_charges_e": [{"site": "Ba", "mean": 2.72, "tensor": [[2.88, 0.2, 0], [-0.2, 2.88, 0], [0, 0, 2.42]]}, {"site": "Zn", "mean": 2.88, "tensor": [[2.91, -0.88, 0], [0.88, 2.91, 0], [0, 0, 2.82]]}, {"site": "Cr", "mean": 3.24, "tensor": [[3.33, 0.39, 0], [-0.39, 3.33, 0], [0, 0, 3.04]]}, {"site": "O1", "mean": -1.46, "tensor": [[-0.88, -0.01, 0], [0.01, -0.88, 0], [0, 0, -2.62]]}, {"site": "O2", "mean": -1.53, "tensor": [[-1.52, -1.0, -0.6], [-0.97, -2.04, -0.4], [-0.51, -0.38, -1.01]]}], "infrared_active_frequencies_cm-1": [92, 97, 135, 169, 188, 278, 359, 391, 433, 899, 907, 910], "permittivity_that_each_adds": [1.57, 1.0, 0.66, 0.41, 1.62, 0.1, 0.02, 0.08, 0.06, 0.18, 0.48, 0.01], "other_optical_frequencies_cm-1": [122, 174, 180, 288, 376, 397, 420, 889, 912, 953], "highest_polar_longitudinal_frequency_cm-1": 988}, "structure": {"cell": {"a": 5.033, "c": 21.864}, "sites": [["Ba", "3a", 0, 0, 0], ["Zn", "3b", 0, 0, 0.5], ["Cr", "6c", 0, 0, 0.2437], ["O", "6c", 0, 0, 0.3188], ["O", "18f", 0.0143, 0.3613, 0.8889]], "relaxed_in": "r²SCAN", "starting_structure": "a calculated one from the Alexandria database"}, "ground_state": {"method": "r²SCAN", "program": "dft", "energy_above_hull_meV_per_atom": 29, "magnetic_order": "none"}, "notes_on_the_results": {"notes": ["Of the 6.18 that the ions add to the mean permittivity, 1.62 comes from the vibration at 188 cm⁻¹ (kinetic energy 52% Zn and 38% O), 1.57 from that at 92 cm⁻¹ (64% Ba, 15% Zn and 14% O) and 1.00 from that at 97 cm⁻¹ (67% Ba, 19% O and 11% Cr). The polar vibrations' mean frequency, weighted by what each adds and taken over inverse squares, is 126 cm⁻¹.", "The lowest optical vibration's kinetic energy is 64% Ba, 15% Zn and 14% O, and the highest one's 69% O and 31% Cr.", "The structure's symmetry forbids piezoelectricity."]}, "run_times": {"this_property": ["r²SCAN DFPT Γ-point phonons, permittivity and Born charges with their ground state (12 atoms, 81 k-points, further k-points of its own for the field's response): 21 s on 16 vCPUs (Intel Xeon)."]}}